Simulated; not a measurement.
{"material": "amorphous Si₅₄Al₂₃La₁₈B₅ oxide", "nominal_atomic_percent": {"Al": 8.3, "B": 1.81, "La": 6.5, "O": 63.9, "Si": 19.49}, "how_its_cells_were_made": "The learned potential PET-MAD-S 1.6 cooled 6 melts of about 98 atoms (starting temperature 4100 to 4500 K) at 110 to 120 K/ps, with its pressure corrected to DFT's, to 45% of their starting temperature, and then to 300 K in a few ps. VASP, in r²SCAN+rVV10 without spin, then relaxed each glass's atoms and volume at 0 K. Springs kept the hot anions from pairing. So fast a quench leaves more disorder than a real glass has, and the composition may really crystallise or unmix.", "cell": "Number 3 of 6. One cell's values scatter about the glass's.", "atoms_in_the_cell": {"Al": 8, "B": 1, "La": 7, "O": 62, "Si": 19}, "structure": {"method": "A learned potential's quench, last relaxed in r²SCAN+rVV10 by our DFT code.", "cubic_cell_side_angstrom": 11.103, "positions_angstrom": {"Al": [[1.42, 10.22, 6.62], [5.01, 2.66, 0.53], [4.63, 10.7, 1.06], [5.17, 7.78, 1.45], [9.35, 4.75, 0.37], [4.27, 9.06, 6.69], [10.98, 0.54, 9.21], [4.95, 0.28, 4.56]], "B": [[2.3, 8.01, 1.08]], "La": [[7.36, 6.65, 4.38], [2.88, 5.43, 9.95], [2.05, 6.47, 5.99], [1.55, 11.03, 2.93], [4.24, 0.87, 8.38], [6.61, 4.88, 7.99], [0.32, 2.06, 6.32]], "O": [[8.4, 9.07, 7.87], [6.28, 4.92, 5.36], [10.57, 2.15, 8.59], [8.1, 8.76, 10.45], [3.89, 9.98, 2.53], [0.94, 8.53, 6.99], [7.8, 5.14, 10.69], [3.5, 1.25, 4.16], [6.81, 11.1, 10.35], [10.29, 4.22, 10.12], [1.21, 0.29, 10.33], [10.25, 3.31, 4.02], [3.32, 3.22, 0.15], [0.64, 5.52, 3.49], [3.69, 10.63, 10.62], [3.04, 4.86, 7.68], [4.95, 3.1, 7.48], [1.37, 6.58, 8.64], [8.46, 2.25, 10.11], [4.44, 9.71, 5.0], [10.69, 10.74, 1.96], [8.12, 0.19, 5.95], [8.89, 1.32, 3.06], [3.32, 3.63, 2.76], [3.56, 7.55, 0.75], [5.27, 5.51, 10.06], [9.58, 10.72, 9.61], [1.05, 0.07, 5.18], [7.76, 3.74, 3.53], [1.9, 9.33, 0.87], [5.88, 4.03, 1.1], [5.74, 2.27, 10.04], [3.12, 10.28, 7.2], [9.4, 5.83, 4.68], [5.86, 9.34, 0.8], [1.49, 4.65, 1.12], [6.49, 10.95, 3.87], [1.92, 8.98, 9.43], [1.52, 1.98, 1.88], [4.97, 1.2, 1.43], [7.07, 6.94, 6.95], [8.6, 3.88, 8.03], [0.41, 4.52, 5.88], [5.09, 7.79, 3.23], [10.47, 8.24, 9.22], [2.52, 2.22, 7.37], [3.89, 7.41, 6.56], [9.29, 3.42, 1.47], [7.38, 2.63, 5.9], [5.77, 9.3, 7.57], [5.48, 0.75, 6.19], [1.34, 7.17, 1.52], [5.45, 2.71, 4.1], [2.46, 8.26, 4.04], [7.03, 1.2, 8.14], [8.11, 10.52, 1.38], [8.93, 9.94, 3.76], [7.31, 8.89, 5.45], [3.31, 3.71, 5.34], [10.2, 5.94, 1.32], [0.47, 0.07, 7.67], [6.36, 6.58, 1.23]], "Si": [[9.05, 2.92, 2.93], [2.33, 3.26, 1.48], [6.7, 3.51, 4.72], [7.11, 8.54, 7.09], [9.48, 3.22, 9.19], [10.65, 4.84, 4.55], [7.69, 10.32, 4.71], [7.12, 1.47, 9.74], [3.91, 8.81, 3.72], [9.22, 10.94, 2.47], [3.84, 2.84, 4.05], [7.31, 9.89, 0.19], [9.17, 9.21, 9.28], [2.13, 10.12, 10.55], [0.84, 8.08, 8.58], [6.32, 5.3, 0.23], [0.57, 5.81, 1.88], [7.0, 1.21, 6.54], [3.47, 3.49, 6.97]]}}, "density": {"method": "The volume that VASP's r²SCAN+rVV10 gave after the learned potential's quench.", "known_error": "It was 4% from the measured density (root mean square) in 45 oxide glasses and dense films.", "g_per_cm3": 3.31}, "thermal_conductivity": {"method": "Calculated by the harmonic theory of Allen and Feldman, in r²SCAN+rVV10 without spin, by our plane-wave PAW DFT code. That relaxed the cell's atoms again at its volume, to 0.003 eV/Å, and found its force constants by perturbation theory, at 500 eV and Γ. They were interpolated to 4×4×4 wavevectors, with the long-ranged forces of the Born charges. A mode's diffusivity sums its couplings to the others by the heat flux, and we gave that sum's delta function a Gaussian's standard deviation of 1.4 meV, which is four spacings of the lower half of the modes. The modes have Bose–Einstein statistics, and the structure is frozen at every temperature. Anharmonicity, the long free paths of sound waves, any electrons' heat and a film's interfaces are left out.", "known_error": "It usually reads low, and it failed its check on films. For about 55 bulk oxide glasses at room temperature, it gave a median 0.8 of the measured value, and 0.65 to 1.1 for eight in ten. About a quarter of those were measured as diffusivities, which we multiplied by our own heat capacities. For 19 oxide and nitride films the median was 0.8 too, but that range was 0.5 to 1.6, and it predicted the changes between one laboratory's films no better than assuming none. In–Zn and In–Ga–Zn oxides read 0.45 to 0.75, and no oxide of Hf or Zr could be checked. Other temperatures are nearly unchecked, and the cold values can be much lower still, as Si₃N₄'s was at 100 K.", "at_300_k_w_per_m_k": 0.706, "along_x_y_and_z_at_300_k_w_per_m_k": [0.737, 0.63, 0.751], "by_temperature_w_per_m_k": {"100 K": 0.365, "150 K": 0.497, "200 K": 0.59, "250 K": 0.656, "300 K": 0.706, "400 K": 0.773, "500 K": 0.814, "600 K": 0.841}}, "dielectric_response": {"method": "Perturbation theory in r²SCAN+rVV10 by our DFT code, on a shifted 2×2×2 mesh, with the ions' part from the harmonic modes at Γ. One soft mode can dominate that part in a cell.", "known_error": "These weren't themselves checked against measurements. In 356 oxide cells both constants were a median 2% above those of a method in VASP, whose static constant erred by about 25% against measured oxides. That one was 1.6 to 1.8 times too high for five of nine films with much La or Zr, and only 0.4 to 0.6 of the four highest measured constants, those of Nb₂O₅, SrTa₂O₆, LaLuO₃ and a bismuth borate.", "electronic_dielectric_constant": 2.66, "static_dielectric_constant": 7.99, "mean_born_charges_e": {"Al": 2.67, "B": 2.35, "La": 3.86, "O": -1.8, "Si": 3.2}}, "run_times": ["r²SCAN+rVV10 relaxation, perturbation theory with a field and Allen–Feldman sums in our DFT code (97 atoms): 439 s on 16 vCPUs (AMD EPYC)."]}